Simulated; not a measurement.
{"formula": "Ta5Ge3", "space_group": "I4/mcm", "property": "relaxed structure and ground state", "method": {"name": "vdW-DF2", "program": "VASP 6.6.1", "in_general": "The crystal is relaxed with density functional theory in VASP, a plane-wave PAW code, using vdW-DF2, a nonlocal van der Waals functional, with spin. DFT starts from a learned potential's guess (PET-MAD or PET-OMat) where that lies near the starting structure, and from the starting structure too where the guess goes far. A few collinear magnetic orders are tried wherever a moment survives, and the relaxation keeps the starting symmetry unless such an order lowers it. All this is at 0 K, for perfectly ordered crystals, without zero-point energy, spin–orbit coupling or a Hubbard U. VASP gives the energies, forces and stresses, and our own optimiser moves the atoms and the cell, with the stress corrected for the finite cutoff."}, "values": {"volume_Å3_per_atom": 17.83, "density_g_per_cm3": 13.07, "formation_energy_eV_per_atom": -0.095, "band_gap_eV": 0.0, "magnetic_order": "none"}, "structure": {"cell": {"a": 6.799, "c": 12.346}, "sites": [["Ta", "4c", 0, 0, 0], ["Ta", "16l", 0.1584, 0.6584, 0.1561], ["Ge", "4a", 0, 0, 0.25], ["Ge", "8h", 0.3613, 0.8613, 0]], "relaxed_in": "vdW-DF2", "starting_structure": "a calculated one from the Materials Project", "before_relaxation": {"space_group": "I4/mcm", "cell": {"a": 6.635, "c": 12.017}, "sites": [["Ta", "4c", 0, 0, 0], ["Ta", "16l", 0.1608, 0.6608, 0.1538], ["Ge", "4a", 0, 0, 0.25], ["Ge", "8h", 0.3641, 0.8641, 0]]}}, "notes_on_the_results": {"notes": ["Relaxed Ta₅Ge₃: space group I4/mcm, 16 atoms in the primitive cell, 17.83 Å³ per atom, 13.07 g/cm³", "Neighbours: Ta1 has 6 Ge (4 at 2.63 and 2 at 3.09 Å) and 8 Ta at 3.20 Å. Ta2 has 5 Ge (1 at 2.74, 2 at 2.80 and 2 at 2.81 Å) and 10 Ta (6 at 2.91 to 3.20 and 4 at 3.62 Å). Ge1 has 10 Ta (8 at 2.81 and 2 at 3.09 Å). Ge2 has 8 Ta (2 at 2.63, 2 at 2.74 and 4 at 2.80 Å) and 1 Ge at 2.67 Å.", "Formation energy: −0.095 eV per atom, from bcc Ta (space group Im-3m) and Ge (space group Fd-3m).", "Magnetism: no moments. No lower state came from starting with parallel spins.", "Band gap (vdW-DF2): none, so it is a metal. The density of states at the Fermi level, averaged over about 0.1 eV, is 0.49 per eV per atom."]}, "run_times": {"this_calculation": ["VASP, vdW-DF2 single point, 4 runs (16 atoms): from 61 s (16 k-points, spin-polarised, light settings) to 3.1 min (5×5×5 k-mesh, spin-polarised, light settings) on 32 vCPUs (AMD EPYC), summing to 7.1 min.", "The learned potential PET-OMat, finite-difference Hessian to precondition DFT's relaxation, 2 runs (16 atoms): 10 to 12 s each on 4 vCPUs (AMD EPYC).", "VASP, vdW-DF2 relaxation, 2 runs (16 atoms): 6.1 min (75 k-points, 5 steps) and 9.7 min (200 k-points, 3 steps) on 32 vCPUs (AMD EPYC).", "VASP, vdW-DF2 single point with band energies (16 atoms, 200 k-points, bands at 61 k-points): 4.3 min on 32 vCPUs (AMD EPYC).", "Together these used 15 vCPU-hours."]}}